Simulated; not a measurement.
{"formula": "ZrFe4Al", "space_group": "F-43m", "property": "magnetic moments under pressure", "method": {"name": "r²SCAN, from cells of slightly less and more volume with the shape and atoms relaxed, at 0 K", "program": "dft", "known_error": "In our tests of r²SCAN on three strongly magnetic metals, the net moment's fall with pressure was within 12% of the measured one in two of them, but three times too small in YFe₂, and in 29 crystals whose d ln m/d ln V was 1 or more, another meta-GGA found no magnetic order in half, and typically differed by a factor of two in the rest."}, "notes": ["The remaining notes are on the crystal's structure and ground state.", "r²SCAN puts the magnetic metals Cr, Fe and Co too low in energy beside many of their compounds, so one that has been made can seem unstable, most of all where that element is among its competing phases.", "r²SCAN can give a metal moments that are too large, or that the real one lacks, and can choose the wrong order."], "structure": {"cell": {"a": 6.883}, "sites": [["Zr", "4a", 0, 0, 0], ["Fe", "16e", 0.6243, 0.6243, 0.6243], ["Al", "4c", 0.25, 0.25, 0.25]], "relaxed_in": "r²SCAN", "starting_structure": "a calculated one from the Materials Project"}, "values": {"log_moment_slope_with_log_volume": 1.58, "hydrostatic_bulk_modulus_GPa": 127}, "ground_state": {"method": "r²SCAN", "program": "dft", "energy_above_hull_meV_per_atom": 38, "magnetic_order": "ferrimagnetic"}, "notes_on_the_results": {"notes": ["With 2% less and more volume (steps of 0.02 in ln V), and the shape and atoms relaxed, in the same magnetic order, the pressure changes by +2.72 and −2.36 GPa, which is a bulk modulus of 127 GPa.", "The integral of the spin density's size, which is 1.84 μB per atom, changes by −3.09% when squeezed and by +3.21% when stretched, so d ln m/d ln V is 1.58. The net moment changes by −0.224 and +0.237 μB per formula unit."]}, "run_times": {"this_property": ["r²SCAN relaxation in a fixed cell (6 atoms, 10×10×10 k-mesh, spin-polarised, 3 steps): 28 s on 4 vCPUs (Intel Xeon 6975P-C).", "r²SCAN relaxation in a fixed cell, 2 runs (6 atoms, 10×10×10 k-mesh, spin-polarised, 3 steps): 10 to 11 s each on 16 vCPUs (AMD EPYC).", "Together these used 7.5 vCPU-minutes."]}}